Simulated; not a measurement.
{"series": "The residual resistivity of metals with I on sites of the host, about 3 for each 100 of all the crystal's sites", "what_changes": "the host", "about": "These values are gathered from the members' own records, and the series may have further members that aren't given here. A pair of members is compared in the methods that have both. The methods disagree on it if two put it in opposite orders, each by more than any stated margin, and it's otherwise too close to tell if one is within that margin. Signs are counted likewise. A percentage is null where the mean size is within the margin. Agreement between methods doesn't show that they're right.", "quantities": [{"quantity": "the residual resistivity, in µΩ·cm", "methods_and_checks": ["The Kubo–Greenwood formula on plane-wave DFT in VASP, with our own extrapolation from an added scattering rate η to none, in three random supercells of about 200 sites, with their atoms at rest after relaxations by a learned potential and then PBEsol. The cells' scatter leaves a value unsure by several per cent or more, in all the methods alike, so close members' order is unsure. We didn't calculate whether a crystal would hold so much disorder. We compared about 680 of our results with about 3 defects for each 100 sites, in PBEsol, with the dilute limit by another method and program, which they needn't match exactly. In hosts with ample carriers, about 530 defects with no spin gave a median of 0.99 times that limit, with four fifths between 0.78 and 1.22 times, and all between 0.3 and 2.5. Another 70 weak scatterers, whose limit is under 5 µΩ·cm, gave 0.8 to 2.3 times, and 34 that were run with spin 0.2 to 1.9. In semimetals and other hosts with few carriers, 46 gave 0.1 to 3.3 times. That leaves out the cases that we call unresolved and ten whose guests lay in another place, and no larger amount was compared. The functionals share these errors, so their spread is no bound on them. This method narrowly passed its lab check on crystals. r²SCAN (or PBEsol, for three with moments) was off by a factor of 1.32 on average, where our limit for passing is 1.35, against the measured residual resistivities of 21 crystals with 2 to 26% of vacancies or solutes. It gave 0.6 to 1.3 times the measured value, but 3.5 times for one nitride whose perfect crystal is unstable. It put in the right order all ten pairs that differ only in amount, and whose measured values differ by over 20%. None had interstitials or exchanged atoms, and none was of NiAl, TiN, Ru, Mo, Rh or Ir."], "members": [{"member": "Cu (fcc), with 2.9 for each 100 of all its sites", "r²SCAN": 22.0, "PBEsol": 21.6, "LDA": 21.5}, {"member": "Al (fcc), with 2.9 for each 100 of all its sites", "note": "In the relaxation up to 16 of a cell's atoms on sites moved by over 0.6 Å, so many of its defects may have changed their form, and the name says only how they began. A cell changed its shape by 4%, which a film's surroundings might not allow.", "r²SCAN": 11.3, "PBEsol": 9.8, "LDA": 9.6}, {"member": "Ir (fcc), with 2.9 for each 100 of all its sites", "r²SCAN": 15.8, "PBEsol": 15.7, "LDA": 15.6}, {"member": "Mo (bcc), with 3.0 for each 100 of all its sites", "r²SCAN": 27.9, "PBEsol": 26.7, "LDA": 26.4}, {"member": "Rh (fcc), with 2.9 for each 100 of all its sites", "r²SCAN": 12.5, "PBEsol": 12.8, "LDA": 12.7}, {"member": "Ru (hcp), with 3.1 for each 100 of all its sites", "r²SCAN": 31.0, "PBEsol": 31.1, "LDA": 30.7}, {"member": "Ta (bcc), with 3.0 for each 100 of all its sites", "r²SCAN": 22.0, "PBEsol": 21.0, "LDA": 20.8}, {"member": "W (bcc), with 3.0 for each 100 of all its sites", "note": "Spin–orbit coupling, which these values lack, raised the resistivity of a lone defect of their sort by 60% in our other runs.", "r²SCAN": 32.4, "PBEsol": 31.9, "LDA": 31.3}], "agreement": {"margin": 2.0, "all methods": {"on_each_member's_sign": {"agree": 8, "disagree": 0}, "on_each_pair's_order": {"agree": 25, "disagree": 0, "too_close_to_tell": 3}}, "PBEsol against r²SCAN": {"on_each_member's_sign": {"agree": 8, "disagree": 0}, "on_each_pair's_order": {"agree": 25, "disagree": 0, "too_close_to_tell": 3}, "mean_difference": -0.537, "mean_absolute_difference_as_percent_of_the_mean_size": 2.9, "mean_absolute_difference_in_changes_between_members_as_percent_of_their_mean_size": 7.9}, "LDA against r²SCAN": {"on_each_member's_sign": {"agree": 8, "disagree": 0}, "on_each_pair's_order": {"agree": 25, "disagree": 0, "too_close_to_tell": 3}, "mean_difference": -0.788, "mean_absolute_difference_as_percent_of_the_mean_size": 3.8, "mean_absolute_difference_in_changes_between_members_as_percent_of_their_mean_size": 8.4}}}]}